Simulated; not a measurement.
{"formula": "Ag3ZnF7", "space_group": "Cm", "property": "band gap and magnetic moments under pressure", "method": {"name": "r²SCAN, from cells of slightly less and more volume with the shape and atoms relaxed, at 0 K", "program": "dft", "known_error": "In our tests of r²SCAN on nine mostly stiff crystals without moments, the gap's dE/d ln V was on average 1.0 eV from the measured one and its dE/dP 7 meV per GPa, though a soft crystal's error per GPa can be many times that, and those tests say nothing of a magnet's slopes."}, "notes": ["The remaining notes are on the crystal's structure and ground state.", "r²SCAN can choose the wrong magnetic order, or give one to a crystal that really has none."], "caution": "The crystal's structure or ground state is in some doubt; see the notes after the results.", "structure": {"cell": {"a": 7.563, "b": 7.767, "c": 5.572, "beta": 114.2}, "sites": [["Ag", "2a", 0, 0, 0], ["Ag", "4b", 0.0077, 0.2745, 0.5018], ["Zn", "2a", 0.5036, 0, 0.9999], ["F", "2a", 0.3341, 0, 0.1947], ["F", "2a", 0.6621, 0, 0.778], ["F", "2a", 0.9959, 0, 0.4585], ["F", "4b", 0.1429, 0.3019, 0.2446], ["F", "4b", 0.3713, 0.2045, 0.7591]], "relaxed_in": "r²SCAN", "starting_structure": "a calculated one from the Alexandria database"}, "values": {"gap_slope_with_pressure_meV_per_GPa": null, "gap_slope_with_log_volume_eV": null, "least_direct_gap_slope_with_log_volume_eV": null, "log_moment_slope_with_log_volume": null, "hydrostatic_bulk_modulus_GPa": null}, "ground_state": {"method": "r²SCAN", "program": "dft", "energy_above_hull_meV_per_atom": 63, "band_gap_eV": 0.31, "magnetic_order": "antiferromagnetic"}, "notes_on_the_results": {"notes": ["Under pressure the structure rearranges, with atoms moving by up to 0.07 Å, so the numbers that follow may be far off, and don't count as results. With 1% less and more volume (steps of 0.01 in ln V), and the shape and atoms relaxed, in the same magnetic order, the pressure changes by +0.45 and −0.46 GPa, which is a bulk modulus of 45.3 GPa. Each 1% of volume changes a by 0.92%, b by −0.42% and c by 0.95%, and the angles too. The r²SCAN gap changes by +12 meV when squeezed and by −11 meV when stretched, so dE/d ln V is −1.16 eV and dE/dP is 25.5 meV per GPa. The least direct gap changes by +4 meV when squeezed and by −3 meV when stretched, so its dE/d ln V is −0.36 eV and its dE/dP is 8.0 meV per GPa. The integral of the spin density's size, which is 0.15 μB per atom, changes by +0.08% when squeezed and by −0.07% when stretched, so d ln m/d ln V is −0.08.", "The remaining notes are on the crystal's structure and ground state.", "Started from a learned potential's guess instead, DFT relaxes the crystal into another form, with space group P-1 and 13.65 Å³ per atom, which is 5 meV per atom lower.", "Without a U, the gap in r²SCAN of a compound with moments on an open d shell can be several times too narrow."]}, "run_times": {"this_property": ["r²SCAN relaxation in a fixed cell, 9 runs (11 atoms, 245 k-points, spin-polarised): from 39 s (3 steps) to 71 s (5 steps) on 16 vCPUs (AMD EPYC), summing to 8.9 min.", "r²SCAN single point with band energies, 3 runs (11 atoms, 245 k-points, spin-polarised): from 18 s to 39 s (both of those: bands at 132 k-points) on 16 vCPUs (AMD EPYC), summing to 87 s.", "Together these used 2.8 vCPU-hours."]}}